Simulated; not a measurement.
{"subject": "A step of wet etching: the Si–O bond of Si(OH)₃–OSO₂OH, attacked in water by H₃O⁺ (hydrolysis), with 3 further water molecules", "context": "The cluster is a free molecule that stands for one site of SiO₂ in sulfuric acid, with no lattice to hold it. The etchant is met in acid baths. Clusters and etchants are crossed systematically, so this needn't be a workable etch, and one step's rate isn't a film's etch rate.", "cluster_smiles": "O=S(=O)(O)[O:2][Si:1](O)(O)O", "etchant_smiles": "[OH3+:3]", "numbered_atoms": "1 is the centre, 2 leaves it, and 3 or an atom like it attacks. Protons on N, O, S and halogens are free to move, so the names are of the starting forms.", "total_charge": 1, "method": {"search": "A learned potential (OrbMol-v2), with a correction for the solvent that we fitted to DFT, searched at random for the complexes, intermediates and saddles, with protons passing directly or by way of the other molecules. It kept only paths on which the named etchant breaks the named bond, though a water may bind the centre too, and which leave the cluster's other bonds whole. So an attack by another of the molecules, on another bond or on a capping group may be faster. Most of that search ran on a quicker network that we taught to copy the potential, which then refined the lowest. All structures are closed shells, so no path by way of radicals, or of the solid's own electrons and holes, was searched.", "structures_and_vibrations": "B3LYP-D4 in PySCF, in a C-PCM continuum of water with SMD's radii (but at least 2 Å for metals), then converged the lowest candidates, followed each saddle downhill to both its ends by relaxations in short steps, and gave the vibrations, by differences of its forces. Its basis is def2-SVP on H to F, and def2-TZVP on heavier atoms without the main groups' f functions, with diffuse functions on N, chalcogens and halogens. Every structure, vibration and energy here is from DFT or beyond. ", "energies": "Final energies are single points by PySCF, in the def2-TZVPD basis with density fitting, in SMD's continuum of water at 25 °C, with SMD18's radii for Br and I and at least 2 Å for each metal. Elements past Kr have def2's scalar-relativistic core potentials, and there is no other relativity, no spin–orbit coupling and no counterpoise correction. The second continuum is C-PCM, with 1.2 times the van der Waals radii (1.32 Å for H, and at least 2.4 Å for metals) and no surface tensions. The values in a vacuum are on the same structures. There most ions with two or more negative charges don't bind their last electrons, which only the basis holds in. CCSD(T) is a composite estimate of its basis limit in a vacuum, with ωB97M-V's solvation energy added: Hartree–Fock in quadruple zeta, MP2's correlation extrapolated from triple and quadruple zeta (both by PySCF), and Psi4's DLPNO-CCSD(T) less its local MP2 in triple zeta, with its normal cut-offs, but for a tight one on pairs and looser ones on triples. The bases are jun-cc-pV(n+d)Z for H, B to F and Al to Cl, cc-pwCVnZ for the d block, and aug-cc-pwCVnZ less its highest diffuse shell for the heavier p block, with core potentials from Cu on. The d block's outer cores and the heavier p block's d shells are correlated, and other cores are frozen. On 14 small reactions of ours, the local approximation was 0.014 eV (0.6% of their mean size) from canonical CCSD(T) on average, and at most 0.04 eV (3%), and bound every complex a little too weakly.", "charges_and_bond_orders": "Charges, Wiberg's bond orders (both in intrinsic atomic orbitals) and frontier levels are ωB97M-V's in SMD. Atoms are numbered by their lines in that point's own structure, and angles are in degrees.", "free_energies": "A free energy adds to each method's energy the zero-point and thermal terms of a rigid rotor and harmonic oscillator, with Grimme's free-rotor entropy for soft modes, at 1 mol/L. Each state is the lowest arrangement that was found for it, with no symmetry number or entropy of conformers, so values are for one bond. Changes of conformer and of hydrogen bonds, the moves of protons away from an intermediate's centre or within the reactants' and products' complexes, and a metal's uptake of water are all taken to be fast.", "barriers_and_rates": "The barrier is the largest rise in free energy along the path, from the separate reactants, their complex, or any intermediate that is reached before that rise's top. B3LYP-D4, with estimated thermal terms, judges which minima off the path are so reached. But where such a minimum seemed deep enough to raise the barrier, and its way in lay within about 30 kJ/mol of that top, ωB97M-V at 25 °C settles it for all methods. Every method's barrier is along the path that is lowest by ωB97M-V, which needn't be its own lowest. Rates are Eyring's, with no tunnelling or recrossing. The continuum is that of pure water at 25 °C at every temperature, which is a rough stand-in for a hot or concentrated bath, and its own entropy is counted in the energy. Bringing molecules together costs a gas's entropy here, so a barrier from the separate reactants probably grows too fast with temperature, by roughly 15 kJ/mol in 100 K, and these rates give no reliable activation energy."}, "known_errors": "These calculations missed their check against measurements, in every method. On 31 measured rates of molecules in water, ωB97M-V's barriers are 13 kJ/mol (17%) off on average, which is over a hundredfold in rate. It orders 49 of 53 clearly different pairs of molecules' rates rightly, but its differences are about as far off as the measured ones are large. Against 19 etch rates of Si, Ge and their compounds, each taken as one site's barrier, it's 27 kJ/mol (30%) off, and orders only 16 of 21 clear pairs rightly, so it doesn't predict selectivities. Its 22 activation energies are 30 kJ/mol (51%) too low on average. No molecule tested an oxidation, fluoride's attack on Si, or any bond of Si or Ge but Si–O, and nothing tested HfO₂, ZrO₂, a low-k film or any III–V compound but AlN. For Si–O bonds, ωB97M-V's barriers are 13 kJ/mol (19%) too high on average for four methylsiloxanes with H₃O⁺ and OH⁻, but 30 (30%) too low against six etch rates of silica. H₃O⁺ has to stay beside the bond, and one of its own few waters attacks, so its barrier is probably higher than in a bath. Water's own path also runs in such a bath, so a barrier above water's doesn't mean that this etchant slows the step. In our own tests, three new searches in place of the one, with an earlier and less thorough way of following them up, moved 102 barriers by 4 kJ/mol (6%) on average, 13 of them by over 10, and by at most 26. Converging and vibrating the structures again in a triple-zeta basis on every atom moved 21 smaller cases' barriers by 1.2 kJ/mol (1.4%) on average, and by at most 4. The forces leave out the grid's response. Adding it, on a finer grid, moved 34 structures' free energies by 0.3 kJ/mol on average (0.4% of a typical barrier), and by at most 3.", "separate_reactants": {"about": "The zero of every level is the cluster alone at 1 mol/L, and the etchant together with its waters at 1 mol/L, each in the continuum.", "cluster": {"centre": "Si6", "centre's_charge": 1.98, "centre's_neighbours": [{"atoms": "Si6–O5", "group": "O(S), which leaves", "length_ang": 1.697, "bond_order": 0.59, "charge": -0.93, "hydrogen_bonds_accepted": 0}, {"atoms": "Si6–O7", "group": "OH", "length_ang": 1.628, "bond_order": 0.76, "charge": -0.89, "hydrogen_bonds_accepted": 1, "angle_from_the_leaving_atom": 99}, {"atoms": "Si6–O8", "group": "OH", "length_ang": 1.611, "bond_order": 0.8, "charge": -0.9, "hydrogen_bonds_accepted": 0, "angle_from_the_leaving_atom": 112}, {"atoms": "Si6–O9", "group": "OH", "length_ang": 1.609, "bond_order": 0.8, "charge": -0.9, "hydrogen_bonds_accepted": 0, "angle_from_the_leaving_atom": 107}], "highest_filled_eV": -11.837, "lowest_empty_eV": 0.48}, "etchant_with_its_waters": {"molecules": "H₃O⁺ + 3 H₂O", "highest_filled_eV": -12.24, "imaginary_modes_counted_as_real_per_cm": ["30i"]}}, "mechanism": "associative: the centre takes a new group, and the bond breaks afterwards", "lowest_path_found": [{"point": "the reactants' complex", "molecules": "SiH₃SO₇⁻ + 2 H₃O⁺ + 2 H₂O", "energy_without_thermal_terms_by_ωB97M-V_kJ_per_mol": -73.2, "centre": "Si6", "centre's_charge": 1.97, "centre's_neighbours": [{"atoms": "Si6–O5", "group": "O(S), which leaves", "length_ang": 1.669, "bond_order": 0.65, "charge": -0.95, "hydrogen_bonds_accepted": 0}, {"atoms": "Si6–O7", "group": "OH", "length_ang": 1.632, "bond_order": 0.73, "charge": -0.89, "hydrogen_bonds_accepted": 1, "angle_from_the_leaving_atom": 108}, {"atoms": "Si6–O8", "group": "OH", "length_ang": 1.618, "bond_order": 0.78, "charge": -0.91, "hydrogen_bonds_accepted": 0, "angle_from_the_leaving_atom": 113}, {"atoms": "Si6–O9", "group": "OH", "length_ang": 1.619, "bond_order": 0.78, "charge": -0.91, "hydrogen_bonds_accepted": 0, "angle_from_the_leaving_atom": 105}]}, {"point": "saddle 1", "what": "Between the two ends of its descents, Si6–O12 forms.", "unstable_mode_per_cm": "122i", "that_mode_mostly_changes": ["Si6–O12"], "free_energy_at_25_C_kJ_per_mol": {"ωB97M-V": 32.9, "PBE0-D3(BJ)": 28.5, "r²SCAN-D4": 26.2, "LC-ωPBE-D3(BJ)": 33.2, "ωB97M-V in C-PCM": 48.0}, "energy_without_thermal_terms_by_ωB97M-V_kJ_per_mol": -41.0, "centre": "Si6", "centre's_charge": 1.93, "centre's_neighbours": [{"atoms": "Si6–O5", "group": "O(S), which leaves", "length_ang": 1.704, "bond_order": 0.6, "charge": -0.95, "hydrogen_bonds_accepted": 0}, {"atoms": "Si6–O7", "group": "OH", "length_ang": 1.653, "bond_order": 0.7, "charge": -0.84, "hydrogen_bonds_accepted": 1, "angle_from_the_leaving_atom": 97}, {"atoms": "Si6–O8", "group": "OH", "length_ang": 1.643, "bond_order": 0.72, "charge": -0.85, "hydrogen_bonds_accepted": 1, "angle_from_the_leaving_atom": 95}, {"atoms": "Si6–O9", "group": "OH", "length_ang": 1.625, "bond_order": 0.79, "charge": -0.91, "hydrogen_bonds_accepted": 0, "angle_from_the_leaving_atom": 104}, {"atoms": "Si6–O12", "group": "OH₂", "length_ang": 2.332, "bond_order": 0.19, "charge": -0.73, "hydrogen_bonds_accepted": 0, "angle_from_the_leaving_atom": 176}]}, {"point": "intermediate 1", "what": "an adduct", "molecules": "SiH₅SO₈⁻ + 2 H₃O⁺ + H₂O", "free_energy_at_25_C_kJ_per_mol": {"ωB97M-V": 32.6, "PBE0-D3(BJ)": 26.9, "r²SCAN-D4": 24.4, "LC-ωPBE-D3(BJ)": 30.4, "ωB97M-V in C-PCM": 49.3}, "energy_without_thermal_terms_by_ωB97M-V_kJ_per_mol": -46.3, "centre": "Si6", "centre's_charge": 1.91, "centre's_neighbours": [{"atoms": "Si6–O5", "group": "O(S), which leaves", "length_ang": 1.745, "bond_order": 0.56, "charge": -0.95, "hydrogen_bonds_accepted": 0}, {"atoms": "Si6–O7", "group": "OH", "length_ang": 1.666, "bond_order": 0.68, "charge": -0.84, "hydrogen_bonds_accepted": 1, "angle_from_the_leaving_atom": 93}, {"atoms": "Si6–O8", "group": "OH", "length_ang": 1.657, "bond_order": 0.7, "charge": -0.85, "hydrogen_bonds_accepted": 1, "angle_from_the_leaving_atom": 91}, {"atoms": "Si6–O9", "group": "OH", "length_ang": 1.632, "bond_order": 0.78, "charge": -0.92, "hydrogen_bonds_accepted": 0, "angle_from_the_leaving_atom": 100}, {"atoms": "Si6–O12", "group": "OH₂", "length_ang": 2.037, "bond_order": 0.32, "charge": -0.69, "hydrogen_bonds_accepted": 0, "angle_from_the_leaving_atom": 176}]}, {"point": "saddle 2", "what": "Between the two ends of its descents, Si6–O5 breaks and H19 moves from O10 to O11.", "unstable_mode_per_cm": "324i", "that_mode_mostly_changes": ["O10–H19", "O11–H19"], "free_energy_at_25_C_kJ_per_mol": {"ωB97M-V": 32.7, "PBE0-D3(BJ)": 26.6, "r²SCAN-D4": 23.1, "LC-ωPBE-D3(BJ)": 29.7, "ωB97M-V in C-PCM": 47.7}, "energy_without_thermal_terms_by_ωB97M-V_kJ_per_mol": -35.2, "centre": "Si6", "centre's_charge": 1.9, "centre's_neighbours": [{"atoms": "Si6–O5", "group": "O(S), which leaves", "length_ang": 1.943, "bond_order": 0.4, "charge": -0.94, "hydrogen_bonds_accepted": 0}, {"atoms": "Si6–O7", "group": "OH", "length_ang": 1.644, "bond_order": 0.75, "charge": -0.91, "hydrogen_bonds_accepted": 0, "angle_from_the_leaving_atom": 87}, {"atoms": "Si6–O8", "group": "OH", "length_ang": 1.675, "bond_order": 0.66, "charge": -0.84, "hydrogen_bonds_accepted": 1, "angle_from_the_leaving_atom": 89}, {"atoms": "Si6–O9", "group": "OH", "length_ang": 1.667, "bond_order": 0.69, "charge": -0.87, "hydrogen_bonds_accepted": 1, "angle_from_the_leaving_atom": 86}, {"atoms": "Si6–O10", "group": "OH", "length_ang": 1.751, "bond_order": 0.53, "charge": -0.79, "hydrogen_bonds_accepted": 1, "angle_from_the_leaving_atom": 177}], "other_changing_bonds": [{"atoms": "O10–H19", "length_ang": 1.246, "bond_order": 0.38}, {"atoms": "O11–H19", "length_ang": 1.165, "bond_order": 0.46}], "other_imaginary_modes_counted_as_real_per_cm": ["9i"]}, {"point": "the products' complex", "molecules": "HSO₄⁻ + SiH₄O₄ + 2 H₃O⁺ + H₂O", "free_energy_at_25_C_kJ_per_mol": {"LC-ωPBE-D3(BJ)": -0.5}, "energy_without_thermal_terms_by_ωB97M-V_kJ_per_mol": -75.8, "centre": "Si6", "centre's_charge": 2.0, "centre's_neighbours": [{"atoms": "Si6–O5", "group": "O(S), which leaves", "length_ang": 4.687, "bond_order": 0, "charge": -0.98, "hydrogen_bonds_accepted": 1}, {"atoms": "Si6–O7", "group": "OH", "length_ang": 1.618, "bond_order": 0.8, "charge": -0.9, "hydrogen_bonds_accepted": 0}, {"atoms": "Si6–O8", "group": "OH", "length_ang": 1.641, "bond_order": 0.72, "charge": -0.86, "hydrogen_bonds_accepted": 1}, {"atoms": "Si6–O9", "group": "OH", "length_ang": 1.641, "bond_order": 0.71, "charge": -0.87, "hydrogen_bonds_accepted": 1}, {"atoms": "Si6–O11", "group": "OH", "length_ang": 1.633, "bond_order": 0.73, "charge": -0.87, "hydrogen_bonds_accepted": 1}]}], "barrier": {"range_over_the_methods_kJ_per_mol": 21.2, "that_range_as_percent_of_ωB97M-V's_barrier": 64, "by_ωB97M-V_it_runs": "from the separate reactants to saddle 1", "its_parts_by_ωB97M-V_kJ_per_mol": {"energy_in_a_vacuum": -19.7, "the_continuum": -21.2, "zero_point_energy": 13.4, "thermal_enthalpy": -6.9, "minus_T_times_entropy": 67.3}, "the_same_rise_by_the_structures'_B3LYP-D4_kJ_per_mol": 24.2}, "rates": [{"celsius": 25, "barrier_by_ωB97M-V_kJ_per_mol": 32.9, "log10_of_the_rate_per_second_with_1_mol_per_L_of_etchant": {"ωB97M-V": 7.0, "PBE0-D3(BJ)": 7.0, "r²SCAN-D4": 7.9, "LC-ωPBE-D3(BJ)": 7.0, "ωB97M-V in C-PCM": 4.2}, "log10_of_the_dilute_rate_constant_from_the_separate_reactants_by_ωB97M-V_L_per_mol_s": 7.0}, {"celsius": 80, "barrier_by_ωB97M-V_kJ_per_mol": 44.9, "log10_of_the_rate_per_second_with_1_mol_per_L_of_etchant": {"ωB97M-V": 6.2, "PBE0-D3(BJ)": 6.9, "r²SCAN-D4": 7.2, "LC-ωPBE-D3(BJ)": 6.2, "ωB97M-V in C-PCM": 3.8}}, {"celsius": 160, "barrier_by_ωB97M-V_kJ_per_mol": 62.5, "log10_of_the_rate_per_second_with_1_mol_per_L_of_etchant": {"ωB97M-V": 5.4, "PBE0-D3(BJ)": 6.0, "r²SCAN-D4": 6.2, "LC-ωPBE-D3(BJ)": 5.4, "ωB97M-V in C-PCM": 3.4}}], "net_reaction": {"about": "That bond's reaction with the neutral reagent, between separate molecules in the continuum with no explicit water, each at 1 mol/L but for water, which is pure. Against eight measured equilibria, ωB97M-V's net reactions are 28 kJ/mol (109%) too favourable for the four in which HF replaces a borate's OH, and 6 (47%) off on average for the rest.", "smiles": "O + O=S(=O)(O)O[Si](O)(O)O >> O=S(=O)(O)O + O[Si](O)(O)O", "free_energy_at_25_C_kJ_per_mol": {"ωB97M-V": -14.4, "PBE0-D3(BJ)": -14.3, "r²SCAN-D4": -15.1, "LC-ωPBE-D3(BJ)": -12.9, "CCSD(T)": -13.0, "ωB97M-V in C-PCM": -14.3}, "energy_without_thermal_terms_by_ωB97M-V_kJ_per_mol": 3.3}, "other_saddles_or_held_points": {"about": "These are the structures' own B3LYP-D4 energies, with no thermal terms, above the reactants' complex. None is on the paths above.", "list": [{"between": ["the products' complex", "an adduct"], "is_a_saddle": true, "energy_kJ_per_mol": 67.2, "changing_bonds_ang": ["O–Si 2.30"]}]}, "starts_in_the_search": 9601, "series": ["Si(OH)₃ bound to a glass's dopant through O, in which what changes is the group that leaves", "Si(OH)₃–OSO₂OH with each etchant"], "structures_ang": {"the separate cluster": ["O 1.312 2.510 -1.358", "S 0.370 1.463 -1.152", "O -0.122 0.714 -2.268", "O -0.828 2.095 -0.358", "O 0.981 0.462 -0.113", "Si 0.271 -0.920 0.569", "O -1.264 -0.393 0.701", "O 0.488 -2.220 -0.358", "O 1.059 -1.242 1.934", "H -1.404 1.381 0.020", "H -2.007 -0.964 0.951", "H 0.078 -2.279 -1.235", "H 1.067 -0.608 2.668"], "the reactants' complex": ["O 3.512 1.862 0.287", "S 2.183 1.351 0.079", "O 1.313 2.257 -0.679", "O 2.141 -0.023 -0.428", "O 1.528 1.290 1.541", "Si 0.450 0.237 2.260", "O -0.815 0.044 1.247", "O 1.080 -1.230 2.526", "O 0.059 0.932 3.670", "O 0.329 -1.404 -1.694", "O -1.339 0.225 -2.906", "O -1.215 -2.372 0.162", "O -1.220 1.694 -0.756", "H 1.004 -0.825 -1.212", "H -1.037 -0.870 0.920", "H 1.786 -1.355 3.178", "H -0.181 1.870 3.719", "H -0.251 -1.851 -0.990", "H -1.360 1.150 -1.602", "H -0.280 -0.797 -2.226", "H -1.018 0.680 -3.704", "H -2.190 -0.177 -3.152", "H -2.109 -2.610 -0.135", "H -0.886 -3.137 0.663", "H -0.256 2.011 -0.790", "H -1.228 1.050 0.023"], "saddle 1": ["O 2.508 -0.505 -1.226", "S 1.214 -0.235 -1.836", "O 1.156 1.012 -2.582", "O 0.710 -1.372 -2.622", "O 0.182 -0.050 -0.656", "Si 0.078 -0.621 0.947", "O -0.947 -1.881 0.638", "O -0.605 0.742 1.556", "O 1.613 -0.980 1.344", "O -0.926 3.050 0.385", "O 0.785 3.396 -1.339", "O -0.180 -1.290 3.165", "O -1.274 -2.719 -1.759", "H -1.251 -2.439 -0.773", "H -1.187 -2.489 1.355", "H -0.770 0.785 2.511", "H 2.245 -0.879 0.602", "H -0.156 3.193 -0.383", "H -0.813 2.145 0.820", "H -1.801 3.064 -0.042", "H 1.624 3.678 -0.939", "H 0.975 2.540 -1.800", "H -1.032 -1.593 3.520", "H 0.476 -1.943 3.459", "H -2.118 -2.416 -2.145", "H -0.507 -2.194 -2.200"], "intermediate 1": ["O 2.619 -0.615 -1.131", "S 1.321 -0.291 -1.714", "O 1.310 0.961 -2.458", "O 0.782 -1.405 -2.519", "O 0.315 -0.086 -0.537", "Si 0.164 -0.686 1.095", "O -0.933 -1.860 0.653", "O -0.463 0.762 1.602", "O 1.714 -1.102 1.392", "O -1.105 2.867 0.256", "O 0.656 3.353 -1.388", "O -0.086 -1.280 3.028", "O -1.416 -2.427 -1.774", "H -1.331 -2.225 -0.766", "H -1.249 -2.495 1.314", "H -0.653 0.885 2.544", "H 2.313 -0.994 0.622", "H -0.321 3.083 -0.470", "H -0.864 2.018 0.762", "H -1.936 2.699 -0.225", "H 1.435 3.740 -0.955", "H 0.958 2.492 -1.777", "H -0.970 -1.442 3.403", "H 0.498 -1.988 3.349", "H -2.192 -1.948 -2.121", "H -0.565 -2.016 -2.186"], "saddle 2": ["O -3.058 -0.573 -3.948", "S -2.414 -0.168 -2.731", "O -2.368 1.410 -2.754", "O -3.041 -0.595 -1.495", "O -0.957 -0.572 -2.720", "Si 0.390 -0.187 -1.375", "O 1.448 -0.979 -2.352", "O -0.511 -1.044 -0.253", "O -0.054 1.407 -1.572", "O 1.652 0.196 -0.222", "O 1.438 1.710 1.641", "O 0.053 -1.809 2.060", "O 0.332 0.266 3.583", "H 1.058 1.224 2.430", "H 1.083 -1.383 -3.153", "H -0.154 -1.471 1.088", "H 0.404 2.085 -1.052", "H 2.385 -0.431 -0.123", "H 1.563 0.964 0.755", "H 0.879 0.104 4.371", "H -1.446 -1.226 -0.466", "H 2.305 2.063 1.905", "H 0.160 -1.008 2.685", "H 0.900 -2.292 2.045", "H -1.534 1.694 -2.264", "H -0.512 0.617 3.917"], "the products' complex": ["O 0.284 -3.503 -2.627", "S 0.137 -2.367 -1.751", "O 1.354 -2.030 -0.998", "O -0.937 -2.836 -0.680", "O -0.428 -1.190 -2.430", "Si -1.035 0.105 2.034", "O -1.778 0.203 3.468", "O -1.828 0.887 0.829", "O 0.495 0.699 2.029", "O 2.157 0.178 0.055", "O -0.934 -1.469 1.612", "O -0.848 1.194 -1.598", "O 1.587 2.169 -1.544", "H -0.949 -2.252 0.133", "H -1.902 1.048 3.927", "H -2.795 0.821 0.758", "H 0.692 1.575 2.400", "H 1.563 0.359 0.849", "H 2.016 0.948 -0.586", "H 1.817 -0.673 -0.391", "H -0.576 -2.118 2.239", "H -0.678 0.236 -1.910", "H -1.215 1.138 -0.662", "H 0.051 1.656 -1.569", "H 2.012 2.170 -2.419", "H 1.740 3.053 -1.170"]}, "run_times": ["search by a learned potential (OrbMol-v2) plus a model of solvation (26 atoms): 680 s on 32 vCPUs (AMD EPYC).", "convergence of saddles, with the descents to their ends, by B3LYP-D4 in C-PCM water, in PySCF, 4 runs (26 atoms): 721 to 2,650 s each on 8 vCPUs (AMD EPYC).", "relaxation of the lowest candidates by B3LYP-D4 in C-PCM water, in PySCF, 4 runs (26 atoms): 124 to 597 s each on 8 vCPUs (AMD EPYC).", "vibrations by B3LYP-D4 in C-PCM water, in PySCF, 6 runs (13 to 26 atoms): 125 to 988 s each on 16 vCPUs (AMD EPYC, Intel Xeon).", "search by a learned potential (OrbMol-v2) plus a model of solvation, 2 runs (13 atoms): 52 to 310 s each on 16 vCPUs (AMD EPYC).", "relaxation of the lowest candidates by B3LYP-D4 in C-PCM water, in PySCF, 5 runs (3 to 13 atoms): 17 to 208 s each on 4 vCPUs (AMD EPYC).", "vibrations by B3LYP-D4 in C-PCM water, in PySCF, 4 runs (3 to 13 atoms): 7 to 149 s each on 4 vCPUs (AMD EPYC, Intel Xeon).", "search by a learned potential (OrbMol-v2) plus a model of solvation, 3 runs (3 to 9 atoms): 10 to 208 s each on 4 vCPUs (AMD EPYC).", "def2-TZVPD single points in PySCF, in four functionals in SMD water, and in ωB97M-V also in C-PCM and a vacuum, 5 runs (26 atoms): 495 to 644 s each on 8 vCPUs (AMD EPYC).", "def2-TZVPD single points in PySCF, in four functionals in SMD water, and in ωB97M-V also in C-PCM and a vacuum, 5 runs (3 to 13 atoms): 18 to 232 s each on 4 vCPUs (AMD EPYC, Intel Xeon)."]}